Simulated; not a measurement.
{"material": "amorphous SiO₂/largely crystalline HfO₂ with an oxide layer of 50% Ca and 50% Sm", "family": "dipole layers between amorphous silica and largely crystalline hafnia", "design": {"dopant": "Sm", "codopant": "Ca", "share": 50}, "added_cations_1e14_per_cm2": {"Ca": 3.63, "Sm": 3.63}, "method": "Learned potentials made this structure. NEP89 quenched the two films, and PET-MAD relaxed them, and then, with every mass set to 25 u, melted the middle of the stack at 5000 K, held it at 3200 K for 4.5 ps, cooled it to 1400 K in 9 ps and then to 100 K, and relaxed it. r²SCAN in our DFT code at 500 eV (PAW, Γ point, dipole correction) then relaxed it for up to 12 steps, towards 0.12 eV/Å. Atoms tagged 0 stayed where the potentials put them, and those tagged 2 moved as one body. The undoped stacks' and crystalline oxides' values were calculated beforehand in our DFT code, with the same PAW files. A threshold shift is the vacuum step of a blank, which is the same stack with a layer of HfO₂, less this stack's. The learned potential is poor for open 4f shells, so it melted Y in place of Sm, and only the DFT relaxation tells the two apart. There Sm is trivalent, with its 4f electrons held in the core, so their levels are left out of the gap.", "check_against_measurements": "This method missed its check: for six elements, differences between mean shifts were 0.32 V off, where 0.25 was allowed and predicting no change gives 0.44. That supports a large change's direction, and not its size. The other quantities are unchecked. No measured shift was compared for Ca. No measured shift was compared for Sm.", "limits": "There is no silicon channel, gate metal or fixed charge, and the layer was put at the interface by hand. The potentials have no explicit long-range electrostatics. PET-MAD's energies favour large dipoles more than r²SCAN's do, so it probably exaggerates differences between layers. The slab's free faces can set its gap. The melt's height is fixed by an assumed volume for each oxide, which the added thickness mostly repeats.", "note": "This is one small glass. Its step scatters from glass to glass by 0.6 to 1.2 V, depending on the layer, so only the mean of many is a prediction. A state's shares are as our DFT code divides it among the atoms, and another division would give other shares.", "caution": "Some of these results are doubtful; see the notes after them.", "zero_of_the_shifts": "The blank only adds HfO₂ to HfO₂, which should shift nothing, yet its vacuum step lies 0.26 ± 0.05 V from that of the stack with no layer, for an unknown cause. So the zero of these shifts is unsure by about that much, and those from the blank were mostly more negative than the measured ones.", "threshold_shift_of_all_cells_V": {"mean": -0.645, "standard_error": 0.078, "cells": 128, "mean_from_the_stack_with_no_layer": -0.38}, "r2SCAN": {"vacuum_step_hafnia_less_silica_eV": -0.175, "slab_gap_eV": 3.605, "highest_filled_state_shares": {"Si": 0.0, "O": 0.95, "Hf": 0.04, "Sm": 0.0, "Ca": 0.0}, "lowest_empty_state_shares": {"Si": 0.04, "O": 0.52, "Hf": 0.02, "Sm": 0.35, "Ca": 0.07}, "threshold_shift_V": -1.917, "largest_force_left_eV_per_angstrom": 0.096, "dopants": {"Ca": {"effective_coordination_number": 5.0, "oxygen_bond_angstrom": 2.335, "share_of_its_oxygens_on_Si": 0.43, "share_of_its_oxygens_on_Hf": 0.67}, "Sm": {"effective_coordination_number": 4.81, "oxygen_bond_angstrom": 2.294, "share_of_its_oxygens_on_Si": 0.44, "share_of_its_oxygens_on_Hf": 0.62}}, "Si_O_Si_bridges": 43, "oxygens_on_one_Si": 10, "O_O_bonds": 0}, "structure_from_the_learned_potentials": {"cell_angstrom": [10.5, 10.5, 29.0], "elements": "Si O Si Si Si O O O O Si O O Si O O O O O Si O O Si O O Si Si O Si O Si O O O O Si O O Si O Si O O O Si Si O Si Si Si O Si O O O Si O O O O O O O O Si O O O O O Si O O O Hf Hf Hf Hf Hf Hf O Hf O Hf O O O O O Hf Hf O O O O Hf O O O Hf O O O O O Hf O O O O Hf Hf Hf Hf O O O O O O O O Hf O Hf O O O Hf O O O O Hf O O O O Hf O Hf O O Hf O O Sm O Sm Sm O O Ca Ca O O O Sm Ca O Ca O O", "tags": "111101100011101111100011001001100010010001111001001111000110010000110111121221211111212122211222211112121211212212112211112112211122112222221222111111111111111111", "positions_angstrom": [[9.383, 8.521, 12.075], [9.645, 10.164, 12.137], [7.248, 6.799, 16.098], [2.662, 7.918, 9.452], [8.864, 7.868, 6.534], [10.483, 2.172, 12.018], [9.258, 8.093, 10.49], [5.533, 2.681, 6.871], [7.373, 4.471, 6.231], [2.384, 2.802, 9.087], [2.487, 6.318, 13.105], [9.211, 4.004, 10.508], [4.918, 3.875, 11.867], [10.433, 10.126, 8.762], [5.217, 8.139, 12.63], [8.891, 1.18, 10.031], [6.685, 8.32, 10.381], [3.213, 1.606, 9.856], [7.964, 7.608, 9.629], [9.747, 3.645, 5.582], [7.304, 3.575, 8.675], [9.928, 2.061, 5.963], [8.179, 8.051, 12.962], [2.155, 7.69, 10.948], [4.35, 5.27, 8.991], [6.373, 3.944, 7.382], [0.22, 7.816, 12.733], [0.784, 9.171, 7.75], [3.167, 4.187, 8.872], [2.127, 4.74, 12.864], [2.394, 8.893, 13.415], [6.188, 0.344, 5.853], [8.029, 0.079, 7.698], [1.421, 7.861, 8.436], [0.134, 3.516, 11.074], [2.064, 2.247, 7.624], [4.922, 0.519, 8.205], [6.554, 1.412, 12.745], [10.311, 8.581, 6.613], [8.949, 4.845, 6.364], [3.718, 6.763, 9.071], [3.137, 9.433, 9.258], [6.681, 10.327, 12.382], [8.46, 4.603, 9.216], [4.043, 0.232, 9.53], [1.906, 10.106, 7.067], [2.13, 1.106, 6.49], [9.24, 1.136, 11.613], [5.07, 1.144, 6.705], [5.334, 5.141, 7.723], [5.854, 9.178, 11.57], [8.543, 7.792, 16.105], [4.883, 10.207, 10.78], [7.79, 5.983, 9.802], [7.746, 10.481, 6.092], [3.649, 1.097, 5.907], [9.071, 6.394, 5.859], [5.087, 4.768, 10.438], [5.485, 2.313, 11.864], [9.815, 1.931, 7.592], [0.899, 1.515, 5.492], [6.494, 1.525, 14.342], [9.45, 4.824, 7.921], [9.256, 0.728, 8.53], [8.181, 7.773, 8.019], [7.981, 8.925, 5.652], [3.284, 3.896, 12.107], [8.064, 1.929, 12.37], [8.751, 1.072, 5.375], [1.835, 7.726, 12.504], [5.818, 7.618, 15.942], [1.013, 3.1, 9.825], [1.842, 9.161, 19.584], [7.097, 9.286, 23.196], [5.354, 7.74, 18.303], [8.847, 6.702, 22.097], [5.345, 1.45, 22.094], [3.601, 5.046, 19.559], [5.345, 6.699, 22.098], [8.792, 6.464, 19.875], [7.078, 4.994, 19.425], [0.08, 1.184, 17.976], [8.826, 2.463, 18.1], [8.762, 3.902, 19.658], [1.844, 0.081, 23.565], [1.754, 3.952, 19.903], [0.1, 5.293, 21.618], [3.703, 6.207, 17.823], [0.096, 9.288, 23.197], [1.845, 6.7, 22.101], [0.093, 0.042, 21.613], [1.857, 1.158, 19.98], [1.942, 6.476, 19.87], [3.594, 0.037, 21.61], [0.096, 4.036, 23.198], [7.097, 2.563, 21.807], [1.844, 2.886, 23.622], [5.394, 6.49, 19.892], [8.996, 7.767, 18.205], [5.333, 1.084, 19.943], [0.127, 6.442, 18.0], [8.847, 8.137, 23.624], [4.581, 2.917, 15.803], [5.345, 0.078, 23.567], [7.099, 10.358, 19.481], [0.097, 7.819, 21.806], [5.664, 4.544, 13.117], [0.064, 3.7, 17.987], [8.844, 0.079, 23.571], [3.627, 10.244, 19.504], [8.847, 1.451, 22.096], [3.596, 9.286, 23.195], [0.129, 10.306, 19.435], [1.846, 8.14, 23.625], [7.212, 1.02, 17.767], [7.052, 8.906, 17.974], [7.098, 0.036, 21.611], [3.595, 7.812, 21.809], [5.351, 9.13, 19.786], [8.929, 9.19, 19.639], [7.154, 6.362, 17.733], [3.337, 1.198, 15.861], [0.096, 2.57, 21.804], [1.694, 2.521, 18.454], [2.208, 7.58, 16.006], [7.097, 7.813, 21.808], [8.843, 5.328, 23.568], [1.904, 7.67, 18.088], [8.792, 1.216, 19.892], [1.912, 2.758, 16.37], [5.346, 2.886, 23.621], [3.592, 5.285, 21.615], [0.04, 5.076, 19.503], [5.386, 4.012, 19.755], [7.094, 5.287, 21.613], [3.595, 2.563, 21.807], [5.344, 5.328, 23.571], [3.595, 4.035, 23.198], [8.848, 2.887, 23.624], [1.843, 1.452, 22.093], [3.352, 1.001, 17.835], [5.346, 8.137, 23.621], [7.096, 4.034, 23.196], [1.846, 5.329, 23.577], [0.779, 4.693, 11.95], [3.98, 8.293, 14.736], [1.568, 0.572, 15.064], [6.876, 3.431, 15.388], [0.36, 2.383, 14.961], [4.573, 10.217, 15.419], [3.7, 8.816, 17.933], [6.772, 6.414, 12.806], [0.614, 8.906, 15.214], [7.299, 5.588, 15.057], [1.779, 4.107, 14.297], [8.922, 2.55, 15.901], [3.126, 4.562, 16.162], [5.313, 2.444, 18.21], [7.139, 3.704, 17.652], [6.833, 10.116, 15.91], [3.394, 3.676, 18.096], [0.164, 8.938, 17.68]]}, "structure_after_r2SCAN": {"cell_angstrom": [10.5, 10.5, 29.0], "elements": "Si O Si Si Si O O O O Si O O Si O O O O O Si O O Si O O Si Si O Si O Si O O O O Si O O Si O Si O O O Si Si O Si Si Si O Si O O O Si O O O O O O O O Si O O O O O Si O O O Hf Hf Hf Hf Hf Hf O Hf O Hf O O O O O Hf Hf O O O O Hf O O O Hf O O O O O Hf O O O O Hf Hf Hf Hf O O O O O O O O Hf O Hf O O O Hf O O O O Hf O O O O Hf O Hf O O Hf O O Sm O Sm Sm O O Ca Ca O O O Sm Ca O Ca O O", "tags": "111101100011101111100011001001100010010001111001001111000110010000110111121221211111212122211222211112121211212212112211112112211122112222221222111111111111111111", "positions_angstrom": [[9.413, 8.623, 12.025], [9.753, 10.26, 12.106], [7.302, 7.2, 15.939], [2.674, 7.929, 9.435], [8.864, 7.868, 6.534], [10.551, 2.289, 11.976], [9.26, 8.173, 10.446], [5.533, 2.681, 6.871], [7.373, 4.471, 6.231], [2.384, 2.802, 9.087], [2.532, 6.438, 13.062], [9.212, 4.051, 10.498], [5.015, 3.964, 11.81], [10.433, 10.126, 8.762], [5.246, 8.328, 12.637], [8.904, 1.219, 10.018], [6.679, 8.364, 10.356], [3.195, 1.614, 9.863], [7.963, 7.643, 9.626], [9.747, 3.645, 5.582], [7.304, 3.575, 8.675], [9.928, 2.061, 5.963], [8.173, 8.241, 12.892], [2.137, 7.715, 10.908], [4.35, 5.27, 8.991], [6.373, 3.944, 7.382], [0.205, 7.841, 12.674], [0.784, 9.171, 7.75], [3.167, 4.187, 8.872], [2.157, 4.879, 12.721], [2.327, 9.077, 13.272], [6.188, 0.344, 5.853], [8.029, 0.079, 7.698], [1.421, 7.861, 8.436], [0.172, 3.602, 10.988], [2.064, 2.247, 7.624], [4.922, 0.519, 8.205], [6.629, 1.543, 12.628], [10.311, 8.581, 6.613], [8.949, 4.845, 6.364], [3.718, 6.763, 9.071], [3.155, 9.438, 9.237], [6.803, 10.482, 12.197], [8.447, 4.63, 9.212], [4.033, 0.251, 9.526], [1.906, 10.106, 7.067], [2.13, 1.106, 6.49], [9.314, 1.227, 11.588], [5.07, 1.144, 6.705], [5.334, 5.141, 7.723], [5.902, 9.294, 11.538], [8.594, 8.202, 15.936], [4.87, 10.276, 10.782], [7.793, 6.017, 9.796], [7.746, 10.481, 6.092], [3.649, 1.097, 5.907], [9.071, 6.394, 5.859], [5.135, 4.837, 10.392], [5.569, 2.415, 11.709], [9.815, 1.931, 7.592], [0.899, 1.515, 5.492], [6.485, 1.7, 14.201], [9.45, 4.824, 7.921], [9.256, 0.728, 8.53], [8.181, 7.773, 8.019], [7.981, 8.925, 5.652], [3.398, 4.017, 12.126], [8.167, 2.05, 12.356], [8.751, 1.072, 5.375], [1.829, 7.825, 12.464], [5.872, 8.013, 15.819], [0.966, 3.073, 9.728], [1.842, 9.564, 19.415], [7.082, 9.705, 23.01], [5.341, 8.13, 18.118], [8.832, 7.121, 21.912], [5.33, 1.869, 21.909], [3.595, 5.442, 19.381], [5.33, 7.118, 21.913], [8.77, 6.866, 19.712], [7.064, 5.389, 19.26], [0.054, 1.569, 17.774], [8.786, 2.854, 17.95], [8.747, 4.301, 19.505], [1.829, 0.5, 23.38], [1.729, 4.356, 19.722], [0.085, 5.712, 21.432], [3.732, 6.624, 17.664], [0.082, 9.708, 23.011], [1.83, 7.119, 21.916], [0.078, 0.461, 21.427], [1.827, 1.561, 19.795], [1.949, 6.885, 19.695], [3.579, 0.456, 21.425], [0.082, 4.455, 23.013], [7.082, 2.982, 21.621], [1.829, 3.306, 23.437], [5.405, 6.892, 19.708], [8.981, 8.167, 18.085], [5.312, 1.486, 19.764], [0.108, 6.834, 17.857], [8.832, 8.556, 23.438], [4.526, 3.307, 15.597], [5.33, 0.498, 23.382], [7.075, 10.758, 19.318], [0.082, 8.238, 21.621], [5.852, 4.622, 13.002], [0.031, 4.093, 17.797], [8.829, 0.498, 23.386], [3.612, 10.646, 19.324], [8.832, 1.87, 21.911], [3.582, 9.705, 23.01], [0.122, 10.712, 19.259], [1.831, 8.559, 23.44], [7.158, 1.414, 17.619], [7.069, 9.283, 17.842], [7.083, 0.455, 21.426], [3.58, 8.231, 21.624], [5.311, 9.525, 19.581], [8.928, 9.598, 19.493], [7.211, 6.754, 17.557], [3.325, 1.577, 15.72], [0.081, 2.989, 21.618], [1.665, 2.919, 18.28], [2.086, 7.751, 15.879], [7.082, 8.232, 21.622], [8.828, 5.747, 23.383], [1.884, 8.051, 17.969], [8.778, 1.62, 19.705], [1.878, 3.075, 16.201], [5.331, 3.306, 23.435], [3.577, 5.704, 21.43], [0.008, 5.452, 19.333], [5.363, 4.412, 19.585], [7.079, 5.706, 21.427], [3.58, 2.982, 21.622], [5.329, 5.747, 23.385], [3.58, 4.454, 23.013], [8.833, 3.306, 23.439], [1.828, 1.871, 21.908], [3.349, 1.413, 17.686], [5.331, 8.557, 23.436], [7.081, 4.453, 23.011], [1.831, 5.748, 23.392], [0.924, 4.847, 11.657], [3.914, 8.686, 14.777], [1.615, 0.725, 15.009], [6.817, 3.759, 15.189], [0.275, 2.514, 14.831], [4.618, 10.65, 15.333], [3.677, 9.209, 17.68], [6.751, 6.622, 12.747], [0.468, 9.078, 15.13], [7.326, 5.988, 14.902], [1.626, 4.273, 14.091], [8.824, 2.794, 15.784], [2.994, 5.025, 15.946], [5.277, 2.855, 18.044], [7.115, 4.108, 17.512], [6.853, 10.49, 15.812], [3.349, 4.089, 17.908], [0.161, 9.323, 17.528]]}, "notes_on_the_results": {"known_limit": "Where our DFT code holds a lanthanide's 4f shell in the core, it uses pslibrary's PAW files with an added f projector. That projector was set by agreement with VASP, so a repeat in VASP isn't wholly independent. "}, "run_times": ["melt and quench of 2 cells with the learned potential PET-MAD, 64 runs (162 atoms): 2,143 to 5,808 s each on 4 vCPUs (AMD EPYC, Intel Xeon).", "r²SCAN relaxation in our DFT code, 128 runs (162 atoms): 126 to 911 s each on 16 vCPUs (AMD EPYC, Intel Xeon).", "HSE06 single point in our DFT code, 4 runs (162 atoms): 661 to 1,191 s each on 16 vCPUs (AMD EPYC, Intel Xeon)."]}